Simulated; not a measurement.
{"formula": "TiAu4In", "space_group": "Pmmm", "property": "relaxed structure and formation energy", "method": {"name": "r²SCAN", "program": "our DFT code", "known_error": "On alloys and other crystals with few anions or none in our tests, it missed measured formation enthalpies by 0.05 eV per atom and volumes by 1.5% on average. Its competing phases and elements may have used any of our builds. Put on one zero, their energies agreed within 0.13 meV per atom in nine of ten, but about one magnetic run in fifty ended in another state."}, "notes": ["A learned potential took the relaxation's first steps, and DFT finished it. No distortion of lower symmetry was looked for, except any that an order of spins or orbitals brings, so the crystal may be unstable against one.", "The values with spin–orbit coupling rest on a further run, with no atom moved and the spins started along c. All the others leave it out. In our tests on six compounds, our DFT code and VASP differed by 0.01 eV per atom on average in the coupling's effect on the formation energy.", "The hull is built from a list of measured and predicted phases of these elements, in the same method. Most of those were relaxed by a learned potential and then loosely by DFT, which in a few left the potential's cell as it was.", "In our tests the cohesive energies of 22 transition metals missed by 0.4 eV per atom on average, and a compound carries its elements' errors in proportion.", "The states at the Fermi level are averaged over about 0.1 eV.", "A label such as Au1 counts that element's sites, in the structure's order.", "The formation energy is relative to ω-Ti (lower in r²SCAN than its usual form), fcc Au and tetragonal In.", "Our list of phases has no other structure of this formula, so none was compared.", "r²SCAN can give a metal moments that are too large, or that the real one lacks, and can choose the wrong order."], "caution": "Some of these results are doubtful; see the notes after them.", "values": {"formation_energy_eV_per_atom": -0.283, "energy_above_hull_meV_per_atom": 60, "cohesive_energy_eV_per_atom": 3.74, "band_gap_eV": 0.0, "states_at_fermi_level_per_eV_per_atom": 0.45, "unenhanced_sommerfeld_coefficient_mJ_per_K2_per_mol_of_atoms": 1.06, "density_g_per_cm3": 14.69, "volume_Å3_per_atom": 17.91, "magnetic_order": "ferromagnetic", "kind_of_order_is_decided_in_this_method": false, "net_moment_μB_per_formula_unit": 0.82, "formation_energy_with_spin_orbit_eV_per_atom": -0.298, "band_gap_with_spin_orbit_eV": 0.0, "states_at_fermi_level_with_spin_orbit_per_eV_per_atom": 0.45, "dimensions_of_bonding": 3, "is_polar": false, "nearest_neighbours_Å": {"Au–Au": 2.76, "Ti–Au": 2.83, "Au–In": 2.91}, "neighbours": {"Ti": "10 Au (8 at 2.83 and 2 at 2.88 Å) and 2 Ti at 3.31 Å", "Au1": "1 Ti at 2.88 Å, 7 Au (4 at 2.89, 1 at 3.07 and 2 at 3.31 Å) and 4 In at 2.91 Å", "Au2": "7 Au (1 at 2.76, 4 at 2.89 and 2 at 3.31 Å), 4 Ti at 2.83 Å and 1 In at 3.03 Å", "In": "10 Au (8 at 2.91 and 2 at 3.03 Å) and 2 In at 3.31 Å"}, "lowest_mixture_of_other_formulas": [{"formula": "TiAu4", "space_group": "I4/m", "share_of_atoms": 0.417, "formation_energy_eV_per_atom": -0.305, "structure_is_from": "the Materials Project"}, {"formula": "AuIn", "space_group": "Cmcm", "share_of_atoms": 0.333, "formation_energy_eV_per_atom": -0.28, "structure_is_from": "our own calculations"}, {"formula": "TiAu2", "space_group": "Cmcm", "share_of_atoms": 0.25, "formation_energy_eV_per_atom": -0.489, "structure_is_from": "our own calculations"}], "energy_above_that_mixture_meV_per_atom": 60}, "structure": {"cell": {"a": 3.312, "b": 3.677, "c": 8.824}, "sites": [["Ti", "1a", 0, 0, 0], ["Au", "2q", 0, 0, 0.3262], ["Au", "2t", 0.5, 0.5, 0.1566], ["In", "1h", 0.5, 0.5, 0.5]], "relaxed_in": "r²SCAN", "before_relaxation": {"source": "a calculated one from the Alexandria database", "space_group": "Pmmm", "cell": {"a": 3.256, "b": 3.777, "c": 8.982}, "sites": [["Ti", "1a", 0, 0, 0], ["Au", "2q", 0, 0, 0.3235], ["Au", "2t", 0.5, 0.5, 0.1547], ["In", "1h", 0.5, 0.5, 0.5]]}}, "notes_on_the_results": {"notes": ["Another state ties with parallel spins, which are shown by convention.", "The magnetic order is undecided, since the lowest states are too close to rank with confidence."]}, "run_times": {"relaxation_and_ground_state": ["The learned potential PET-MAD, first guess at the structure, which DFT may not use (6 atoms): 13 s on 4 vCPUs (AMD EPYC).", "Our DFT code, r²SCAN single point, 10 runs (6 atoms): from 8 s (80 k-points, spin-polarised) to 32 s (864 k-points, spin-polarised) on 4 vCPUs, summing to 2.5 min.", "Our DFT code, r²SCAN single point, 12 runs (spin-polarised): from 10 s (12 atoms, 216 k-points, light settings) to 44 s (24 atoms, 216 k-points) on 16 vCPUs (AMD EPYC), summing to 4.0 min.", "Our DFT code, r²SCAN relaxation, 3 runs (spin-polarised): from 15 s (6 atoms, 336 k-points, 8 steps) to 97 s (24 atoms, 216 k-points, 6 steps) on 16 vCPUs (AMD EPYC), summing to 3.0 min.", "Our DFT code, r²SCAN single point (12 atoms, 216 k-points, spin-polarised, light settings): 99 s on 16 vCPUs (AMD EPYC).", "Our DFT code, r²SCAN single point with band energies (6 atoms, 864 k-points, bands at 350 k-points, spin-polarised): 17 s on 16 vCPUs (AMD EPYC).", "Our DFT code, r²SCAN single point with density of states (6 atoms, 216 k-points, 1,728-point k-mesh for the density of states, spin-polarised): 12 s on 16 vCPUs (AMD EPYC).", "Our DFT code, r²SCAN+SOC single point with density of states (6 atoms, 216 k-points, 1,728-point k-mesh for the density of states): 27 s on 16 vCPUs (AMD EPYC).", "Together these used 2.8 vCPU-hours."]}}